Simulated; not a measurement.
{"formula": "Rb2Cu2ThSe4", "space_group": "C2/m", "property": "electric field gradients and quadrupole couplings", "method": {"name": "r²SCAN+rVV10", "program": "dft", "known_error": "In our tests on 74 crystals, 83 quadrupole couplings of various elements lay typically 10% from the measured ones, and within 25% four times in five, though small ones can be far off."}, "notes": ["The gradients are for atoms at rest. Vzz is the tensor's principal value of largest size. A coupling is the size of eQVzz/h, for the isotope's tabulated quadrupole moment Q (Stone, IAEA, INDC(NDS)-0833, 2021). A site's number counts its element's sites in the structure's order.", "Spin–orbit coupling is left out, which can move the gradients at and beside Th. In our tests it moved some heavy elements' by next to nothing, and Bi's in Bi₂Se₃ by over half.", "We haven't compared a gradient at Th with measurement, so the known error doesn't cover it.", "The remaining notes are on the crystal's structure and ground state.", "r²SCAN+rVV10 puts Cu's and Ag's filled d levels too high, so such a compound's gap is typically 0.6 to 1.1 eV too narrow, and can close."], "structure": {"cell": {"a": 15.104, "b": 4.166, "c": 8.058, "beta": 109.21}, "sites": [["Rb", "4i", 0.1381, 0, 0.5627], ["Cu", "4i", 0.3206, 0, 0.012], ["Th", "2a", 0, 0, 0], ["Se", "4i", 0.2015, 0, 0.1697], ["Se", "4i", 0.4777, 0, 0.2373]], "relaxed_in": "r²SCAN+rVV10", "starting_structure": "a calculated one from the Alexandria database"}, "values": {"sites": {"Rb": {"Vzz_1e21_V_per_m2": -2.73, "asymmetry": 0.13, "isotope": "87Rb", "quadrupole_coupling_size_MHz": 8.82, "highest_NQR_line_MHz": 4.42}, "Cu": {"Vzz_1e21_V_per_m2": 1.42, "asymmetry": 0.69, "Vzz_axis": "at 31° to its shortest bond (to Se)", "isotope": "63Cu", "quadrupole_coupling_size_MHz": 7.58, "highest_NQR_line_MHz": 4.08}, "Th": {"Vzz_1e21_V_per_m2": 10.2, "asymmetry": 0.38, "isotope": "229Th", "quadrupole_coupling_size_MHz": 764, "highest_NQR_line_MHz": 223}, "Se1": {"Vzz_1e21_V_per_m2": -11.1, "asymmetry": 0.02}, "Se2": {"Vzz_1e21_V_per_m2": 9.47, "asymmetry": 0.04}}}, "ground_state": {"method": "r²SCAN+rVV10", "program": "dft", "energy_above_hull_meV_per_atom": 0, "magnetic_order": "none"}, "notes_on_the_results": {"notes": ["By Löwdin's projections, Cu's d orbitals hold 9.82 electrons, and dxy + dx²−y² − (dxz + dyz)/2 − dz² is +0.03, with z along the axis of Vzz. These counts move charge from anions to cations, so they compare only between sites with like neighbours, and to about 0.03 electron. A positive imbalance makes Vzz more positive, but uneven p orbitals, which aren't counted, often outweigh it."]}, "run_times": {"this_property": ["r²SCAN+rVV10 single point with electric field gradients (9 atoms, 160 k-points): 50 s on 4 vCPUs (Intel Xeon).", "r²SCAN+rVV10 single point (9 atoms, 160 k-points): 77 s on 4 vCPUs (Intel Xeon).", "Together these used 8.5 vCPU-minutes."]}}